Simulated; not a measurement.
{"series": "Ions by the loss of H from SiH(OEt)ₙ, in the gas", "what_changes": "the number of OEt ligands, n", "about": "These values are gathered from the members' own records, and the series may have further members that aren't given here. A pair of members is compared in the methods that have both. The methods disagree on it if two put it in opposite orders, each by more than any stated margin, and it's otherwise too close to tell if one is within that margin. Signs are counted likewise. A percentage is null where the mean size is within the margin. Agreement between methods doesn't show that they're right.", "quantities": [{"quantity": "the threshold at 0 K of dissociative attachment, with the electron on what is lost, in eV", "methods_and_checks": ["A threshold is the least energy that an electron has to bring for the parts at rest, with no barrier or resonance calculated, and a negative one means that the step gives out energy. Single points in PySCF, in a triple-zeta basis with diffuse functions (quadruple zeta for CCSD(T)), on ωB97X-D3(BJ) structures, with a shared spin–orbit shift and, unless the value is vertical, zero-point energy. A member may never have been made. Each ion has the lowest form that any start reached. Other isomers weren't searched for, and may lie lower. Thresholds of attachment aren't checked against measurements."], "members": [{"member": "e⁻ + SiH → Si + H⁻", "ωB97M-V": 2.33, "PBE0-D3(BJ)": 2.39, "r²SCAN-D4": 2.32, "B2GP-PLYP-D3(BJ)": 2.48, "CCSD(T)": 2.33}, {"member": "e⁻ + SiH(OEt) → Si(OEt) + H⁻", "ωB97M-V": 2.46, "PBE0-D3(BJ)": 2.43, "r²SCAN-D4": 2.35, "B2GP-PLYP-D3(BJ)": 2.57, "CCSD(T)": 2.46}, {"member": "e⁻ + SiH(OEt)2 → Si(OEt)2 + H⁻", "ωB97M-V": 0.79, "PBE0-D3(BJ)": 1.2, "r²SCAN-D4": 1.25, "B2GP-PLYP-D3(BJ)": 1.19, "CCSD(T)": 0.96}, {"member": "e⁻ + SiH(OEt)3 → Si(OEt)3 + H⁻", "ωB97M-V": 3.42, "PBE0-D3(BJ)": 3.33, "r²SCAN-D4": 3.22, "B2GP-PLYP-D3(BJ)": 3.54}], "agreement": {"margin": 0.05, "all methods": {"on_each_member's_sign": {"agree": 4, "disagree": 0}, "on_each_pair's_order": {"agree": 5, "disagree": 0, "too_close_to_tell": 1}}, "PBE0-D3(BJ) against ωB97M-V": {"on_each_member's_sign": {"agree": 4, "disagree": 0}, "on_each_pair's_order": {"agree": 5, "disagree": 0, "too_close_to_tell": 1}, "mean_difference": 0.0875, "mean_absolute_difference_as_percent_of_the_mean_size": 6.6, "mean_absolute_difference_in_changes_between_members_as_percent_of_their_mean_size": 19.8}, "r²SCAN-D4 against ωB97M-V": {"on_each_member's_sign": {"agree": 4, "disagree": 0}, "on_each_pair's_order": {"agree": 5, "disagree": 0, "too_close_to_tell": 1}, "mean_difference": 0.035, "mean_absolute_difference_as_percent_of_the_mean_size": 8.7, "mean_absolute_difference_in_changes_between_members_as_percent_of_their_mean_size": 25.9}, "B2GP-PLYP-D3(BJ) against ωB97M-V": {"on_each_member's_sign": {"agree": 4, "disagree": 0}, "on_each_pair's_order": {"agree": 6, "disagree": 0}, "mean_difference": 0.195, "mean_absolute_difference_as_percent_of_the_mean_size": 8.7, "mean_absolute_difference_in_changes_between_members_as_percent_of_their_mean_size": 11.2}, "CCSD(T) against ωB97M-V": {"on_each_member's_sign": {"agree": 3, "disagree": 0}, "on_each_pair's_order": {"agree": 3, "disagree": 0}, "mean_difference": 0.0567, "mean_absolute_difference_as_percent_of_the_mean_size": 3.0, "mean_absolute_difference_in_changes_between_members_as_percent_of_their_mean_size": 10.2}}}, {"quantity": "the threshold at 0 K of dissociative ionisation, in eV", "methods_and_checks": ["A threshold is the least energy that an electron has to bring for the parts at rest, with no barrier or resonance calculated, and a negative one means that the step gives out energy. Single points in PySCF, in a triple-zeta basis with diffuse functions (quadruple zeta for CCSD(T)), on ωB97X-D3(BJ) structures, with a shared spin–orbit shift and, unless the value is vertical, zero-point energy. A member may never have been made. Each ion has the lowest form that any start reached. Other isomers weren't searched for, and may lie lower. The check that follows covers only the members that are marked as within it. On 16 measured thresholds of dissociative ionisation (of halomethanes, three hydrides and three carbonyls), ωB97M-V is off by a mean of 0.25 eV (2.1%), which passes the limit of 3% that was set beforehand, as do its trends."], "members": [{"member": "e⁻ + SiH → Si⁺ + H + 2 e⁻", "ωB97M-V": 10.99, "PBE0-D3(BJ)": 11.17, "r²SCAN-D4": 11.3, "B2GP-PLYP-D3(BJ)": 10.99, "CCSD(T)": 11.16}, {"member": "e⁻ + SiH(OEt) → Si(OEt)⁺ + H + 2 e⁻", "ωB97M-V": 9.13, "PBE0-D3(BJ)": 9.24, "r²SCAN-D4": 9.27, "B2GP-PLYP-D3(BJ)": 9.11, "CCSD(T)": 9.27}, {"member": "e⁻ + SiH(OEt)2 → Si(OEt)2⁺ + H + 2 e⁻", "ωB97M-V": 9.93, "PBE0-D3(BJ)": 9.94, "r²SCAN-D4": 9.94, "B2GP-PLYP-D3(BJ)": 9.91, "CCSD(T)": 10.08}, {"member": "e⁻ + SiH(OEt)3 → Si(OEt)3⁺ + H + 2 e⁻", "ωB97M-V": 9.86, "PBE0-D3(BJ)": 9.8, "r²SCAN-D4": 9.81, "B2GP-PLYP-D3(BJ)": 9.76}], "agreement": {"margin": 0.05, "all methods": {"on_each_member's_sign": {"agree": 4, "disagree": 0}, "on_each_pair's_order": {"agree": 6, "disagree": 0}}, "PBE0-D3(BJ) against ωB97M-V": {"on_each_member's_sign": {"agree": 4, "disagree": 0}, "on_each_pair's_order": {"agree": 6, "disagree": 0}, "mean_difference": 0.06, "mean_absolute_difference_as_percent_of_the_mean_size": 0.9, "mean_absolute_difference_in_changes_between_members_as_percent_of_their_mean_size": 14.5}, "r²SCAN-D4 against ωB97M-V": {"on_each_member's_sign": {"agree": 4, "disagree": 0}, "on_each_pair's_order": {"agree": 6, "disagree": 0}, "mean_difference": 0.103, "mean_absolute_difference_as_percent_of_the_mean_size": 1.3, "mean_absolute_difference_in_changes_between_members_as_percent_of_their_mean_size": 21.4}, "B2GP-PLYP-D3(BJ) against ωB97M-V": {"on_each_member's_sign": {"agree": 4, "disagree": 0}, "on_each_pair's_order": {"agree": 6, "disagree": 0}, "mean_difference": -0.035, "mean_absolute_difference_as_percent_of_the_mean_size": 0.4, "mean_absolute_difference_in_changes_between_members_as_percent_of_their_mean_size": 5.3}, "CCSD(T) against ωB97M-V": {"on_each_member's_sign": {"agree": 3, "disagree": 0}, "on_each_pair's_order": {"agree": 3, "disagree": 0}, "mean_difference": 0.153, "mean_absolute_difference_as_percent_of_the_mean_size": 1.5, "mean_absolute_difference_in_changes_between_members_as_percent_of_their_mean_size": 1.6}}}, {"quantity": "the threshold at 0 K of dissociative attachment, with the electron on what remains, in eV", "methods_and_checks": ["A threshold is the least energy that an electron has to bring for the parts at rest, with no barrier or resonance calculated, and a negative one means that the step gives out energy. Single points in PySCF, in a triple-zeta basis with diffuse functions (quadruple zeta for CCSD(T)), on ωB97X-D3(BJ) structures, with a shared spin–orbit shift and, unless the value is vertical, zero-point energy. A member may never have been made. Each ion has the lowest form that any start reached. Other isomers weren't searched for, and may lie lower. Thresholds of attachment aren't checked against measurements."], "members": [{"member": "e⁻ + SiH → Si⁻ + H", "ωB97M-V": 1.82, "PBE0-D3(BJ)": 1.53, "r²SCAN-D4": 1.48, "B2GP-PLYP-D3(BJ)": 1.73, "CCSD(T)": 1.64}, {"member": "e⁻ + SiH(OEt) → Si(OEt)⁻ + H", "ωB97M-V": 2.87, "PBE0-D3(BJ)": 2.47, "r²SCAN-D4": 2.41, "B2GP-PLYP-D3(BJ)": 2.71, "CCSD(T)": 2.74}, {"member": "e⁻ + SiH(OEt)2 → Si(OEt)2⁻ + H", "ωB97M-V": 1.87, "PBE0-D3(BJ)": 1.87, "r²SCAN-D4": 1.95, "B2GP-PLYP-D3(BJ)": 1.97, "CCSD(T)": 1.91}, {"member": "e⁻ + SiH(OEt)3 → Si(OEt)3⁻ + H", "ωB97M-V": 2.59, "PBE0-D3(BJ)": 2.57, "r²SCAN-D4": 2.63, "B2GP-PLYP-D3(BJ)": 2.7}], "agreement": {"margin": 0.05, "all methods": {"on_each_member's_sign": {"agree": 4, "disagree": 0}, "on_each_pair's_order": {"agree": 4, "disagree": 1, "too_close_to_tell": 1}}, "PBE0-D3(BJ) against ωB97M-V": {"on_each_member's_sign": {"agree": 4, "disagree": 0}, "on_each_pair's_order": {"agree": 4, "disagree": 1, "too_close_to_tell": 1}, "mean_difference": -0.177, "mean_absolute_difference_as_percent_of_the_mean_size": 7.8, "mean_absolute_difference_in_changes_between_members_as_percent_of_their_mean_size": 38.0}, "r²SCAN-D4 against ωB97M-V": {"on_each_member's_sign": {"agree": 4, "disagree": 0}, "on_each_pair's_order": {"agree": 4, "disagree": 1, "too_close_to_tell": 1}, "mean_difference": -0.17, "mean_absolute_difference_as_percent_of_the_mean_size": 10.1, "mean_absolute_difference_in_changes_between_members_as_percent_of_their_mean_size": 51.7}, "B2GP-PLYP-D3(BJ) against ωB97M-V": {"on_each_member's_sign": {"agree": 4, "disagree": 0}, "on_each_pair's_order": {"agree": 4, "disagree": 0, "too_close_to_tell": 2}, "mean_difference": -0.01, "mean_absolute_difference_as_percent_of_the_mean_size": 5.0, "mean_absolute_difference_in_changes_between_members_as_percent_of_their_mean_size": 25.8}, "CCSD(T) against ωB97M-V": {"on_each_member's_sign": {"agree": 3, "disagree": 0}, "on_each_pair's_order": {"agree": 2, "disagree": 0, "too_close_to_tell": 1}, "mean_difference": -0.09, "mean_absolute_difference_as_percent_of_the_mean_size": 5.3, "mean_absolute_difference_in_changes_between_members_as_percent_of_their_mean_size": 21.0}}}]}